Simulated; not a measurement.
{"formula": "Mn23C6", "space_group": "Fm-3m", "property": "dilute substitutional solute", "of": {"solute": "Bi"}, "method": {"name": "r²SCAN supercell, relaxed in a fixed cell and corrected for its strain", "program": "dft", "known_error": "In pure non-magnetic metals, plain r²SCAN missed 22 measured heats of solution by 0.13 eV on average and up to 0.5, 32 changes of volume by 0.6 Å³ and up to 3.8, with transition metals' the worst, and 18 bindings with a vacancy by 0.07 eV and up to 0.2, and all three heats at saturation were 0.3 to 0.7 eV too high; no compound was checked; no magnet was checked in this functional."}, "notes": ["An element's sites are numbered in the order in which the structure lists them.", "The remaining notes are on the crystal's structure and ground state.", "A non-collinear magnetic order, of which none was calculated, may be lower.", "r²SCAN can give a metal moments that are too large, or that the real one lacks, and can choose the wrong order.", "r²SCAN's large moments on Mn made several metals' volumes over 5% too large in our tests."], "caution": "Some of these results are doubtful; see the notes after them.", "structure": {"cell": {"a": 10.651}, "sites": [["Mn", "4a", 0, 0, 0], ["Mn", "8c", 0.25, 0.25, 0.25], ["Mn", "32f", 0.384, 0.384, 0.384], ["Mn", "48h", 0, 0.1687, 0.1687], ["C", "24e", 0.2832, 0, 0]], "relaxed_in": "r²SCAN", "starting_structure": "a measured one from the Crystallography Open Database"}, "values": {"replaces": "Mn", "site": ["Mn", "8c", 0.25, 0.25, 0.25], "heat_of_solution_from_its_element_eV": 2.26, "chemical_potential_of_the_replaced_atom_for_that_heat_from_its_element_eV": -0.07, "heat_of_solution_at_saturation_eV": 2.27, "change_of_volume_Å3_per_solute_atom": 10.3}, "ground_state": {"method": "r²SCAN", "program": "dft", "energy_above_hull_meV_per_atom": 94, "magnetic_order": "ferrimagnetic", "kind_of_order_is_decided_in_this_method": false}, "notes_on_the_results": {"notes": ["One atom of Bi took the place of one of Mn or C in a ferrimagnetic supercell of 116 atoms that repeats every 10.6 Å, and the atoms were relaxed in the fixed cell. Each of eight unlike sites was calculated.", "Its heat of solution on Mn2 is 2.26 eV, counted from rhombohedral Bi (space group R-3m). By these energies the host lies above a mixture of other phases, and so can't grow in equilibrium. The conditions that those would set stand in for its growth, with a chemical potential, counted from the element at 0 K, of −0.07 eV for Mn. The heat would be 3.05 eV on Mn1, 3.76 eV on Mn4, 3.80 eV on Mn4, 3.95 eV on Mn4, 4.74 eV on Mn3, 6.11 eV on C and 6.59 eV on C. At saturation the heat on Mn2 is 2.27 eV, with chemical potentials, counted from the elements at 0 K, of −0.02 eV for Bi and −0.07 eV for Mn, in equilibrium with solid Mn₄C from our own calculations, solid Mn₂C (structure by analogy) and solid MnBi from the Materials Project. That heat depends on how stable solid Mn₄C and solid Mn₂C really are, for which only a predicted structure was used. The higher the heat at saturation, the less dissolves. The host lies 94 meV per atom above its competing phases of other formulas, and is taken as level with them for the chemical potentials, which is a convention: setting them by the host and some of those phases could move a heat by many times that much.", "With the Bi on Mn2, relaxing moves the nearest atoms: 16 Mn by 0.03 to 0.14 Å outwards. The Bi stays on the site, and as nearest neighbours has 16 Mn at 2.61 to 2.99 Å. By the cell's stress and the host's bulk modulus, each atom of Bi would swell the crystal by 10.3 Å³, or 99% of a mean atom's volume. For the fixed cell's strain, 0.03 eV has been taken off its energy there. For a large misfit, larger cells changed the heats by up to 0.2 eV in our three tests, and may change them by more. The Bi has next to no moment. It changes the crystal's net moment by +3.64 μB.", "On Mn1 the Bi would change the volume by +16.9 Å³, and has 12 Mn at 2.59 to 2.68 Å and 4 C at 3.10 Å. On Mn4 it would change the volume by +18.6 Å³, and has 12 Mn at 2.52 to 3.01 Å and 2 C at 2.53 Å. On Mn4 it would change the volume by +16.8 Å³, and has 12 Mn at 2.50 to 2.97 Å and 2 C at 2.50 Å. On Mn4 it would change the volume by +17.9 Å³, and has 12 Mn at 2.51 to 2.96 Å and 2 C at 2.51 to 2.54 Å.", "With the Bi on C, a check fails. It changes the moments of atoms over 5.0 Å away by up to 0.6 μB, so the supercell has left the crystal's magnetic state. That bears only on a much dearer site's figure.", "No site between the atoms was calculated. Each cell was relaxed again after the Bi had been pushed 0.3 Å off its place, so that no symmetry could hold it. That gained no more than 0.02 eV. A lower form may still have been missed. Zero-point motion and the entropy of vibrations are left out.", "The remaining notes are on the crystal's structure and ground state.", "The magnetic order is undecided, since the lowest states are too close to rank with confidence.", "In its magnetic order, a distortion strains the crystal by up to 0.4% and shifts atoms by up to 0.10 Å, which is averaged out in the structure that is given."]}, "run_times": {"this_property": ["Choice of a supercell, 2 runs: 1 s each on 16 vCPUs (Intel Xeon).", "r²SCAN single point, 6 runs (spin-polarised): from 69 s (29 atoms, 8×8×8 k-mesh) to 13 min (116 atoms, 128 k-points) on 16 vCPUs (AMD EPYC), summing to 35 min.", "r²SCAN single point, 5 runs (116 atoms, 128 k-points, spin-polarised): 9.1 to 19 min each on 32 vCPUs, summing to 62 min.", "r²SCAN relaxation in a fixed cell, 24 runs (116 atoms, 3×3×3 k-mesh, spin-polarised): from 3.6 min (7 steps) to 24 min (13 steps) on 16 vCPUs (AMD EPYC), summing to 4.7 h.", "Together these used 118 vCPU-hours.", "Its runs, timed or not, include those on the perfect crystal, but not any shared ones behind its elements' energies and its competing phases."]}}